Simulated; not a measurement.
{"formula": "PrSc3(BO3)4", "space_group": "C2/c", "property": "phonon spectrum", "method": {"name": "harmonic phonons by finite displacements in r²SCAN", "program": "Our DFT code for the forces and phonopy 4.13 for the interpolation, with our own scripts for the force constants and sums", "known_error": "In our tests of r²SCAN on insulators without moments, the highest optical frequency at Γ, without any longitudinal shift, was typically 1.3% from the measured one (91 crystals) and the entropy at 298 K 1.2% (62), with nine in ten within about 6 and 4%, but one soft polar mode was 30% too low."}, "notes": ["The force constants are from frozen waves at 6 distinct wavevectors, on a superlattice that is at least 12 Å across.", "The LO–TO splitting is from Born charges and ε∞ found by perturbation theory in our DFT code with r²SCAN.", "The optical frequencies at Γ are without the shift of the longitudinal modes.", "The sums over the modes are given whether or not the crystal survives to each temperature, and leave out anharmonicity and thermal expansion.", "The sums also lack the part of the 4f electrons that are held in the core.", "An instability between the calculated wavevectors could be missed, as could a weak one to a uniform strain.", "The Debye temperature is that of a Debye spectrum with the same mean frequency, and can lie far from the usual one, which rests on the sound waves.", "The dispersion's lines are in the reciprocal axes of the conventional cell, and run from Γ up to the wave that doubles the primitive cell. A point with * is interpolated, which is least sure for the lowest branches, and can make a real mode imaginary. At ζ = 0 the longitudinal modes have their shift for that direction. Only the lowest and the highest modes are listed, and … stands for the rest.", "Wavevectors q are in the reciprocal axes of the conventional cell. After ≡ comes the shortest equivalent one.", "Our tests of these vibrations against measurement had no crystal with a partly filled 4f shell in the core.", "The remaining notes are on the crystal's structure and ground state.", "Pr is calculated as trivalent, with its 4f electrons held in the core, so their moment and levels are left out. Its PAW file is pslibrary's, regenerated with an added f projector that was set by agreement with VASP.", "Pr's filled 4f level can really lie above the anions' bands, and narrow the gap greatly.", "The gap in r²SCAN is usually too narrow, unless a real 4f level lies inside it."], "structure": {"cell": {"a": 7.723, "b": 9.862, "c": 12.039, "beta": 105.2}, "sites": [["Pr", "4e", 0, 0.0347, 0.25], ["Sc", "4e", 0, 0.5745, 0.25], ["Sc", "8f", 0.0479, 0.2503, 0.5251], ["B", "8f", 0.2018, 0.3042, 0.2261], ["B", "8f", 0.2456, 0.0246, 1.0001], ["O", "8f", 0.069, 0.2364, 0.1483], ["O", "8f", 0.0982, 0.0903, 0.9323], ["O", "8f", 0.1117, 0.4051, 0.9317], ["O", "8f", 0.1617, 0.2716, 0.7053], ["O", "8f", 0.2026, 0.4422, 0.2402], ["O", "8f", 0.2468, 0.1151, 0.4949]], "relaxed_in": "r²SCAN", "starting_structure": "a measured one from the Crystallography Open Database"}, "values": {"has_imaginary_modes": false, "highest_frequency_cm-1": 1427, "optical_frequencies_at_gamma_cm-1": [45, 46, 66, 88, 89, 97, 115, 116, 132, 133, 142, 150, 155, 168, 169, 170, 172, 176, 180, 187, 191, 194, 204, 209, 213, 228, 232, 233, 235, 245, 247, 249, 249, 262, 271, 271, 275, 283, 283, 283, 284, 287, 299, 299, 306, 316, 321, 328, 334, 335, 339, 344, 359, 361, 365, 373, 375, 381, 384, 386, 392, 392, 393, 423, 426, 429, 448, 451, 455, 577, 580, 586, 597, 602, 605, 613, 619, 632, 633, 652, 653, 654, 658, 664, 665, 699, 721, 724, 734, 736, 739, 741, 748, 957, 959, 966, 971, 977, 979, 986, 989, 1215, 1218, 1229, 1233, 1234, 1244, 1248, 1251, 1263, 1264, 1265, 1268, 1296, 1308, 1320, 1355], "highest_longitudinal_frequency_at_gamma_cm-1": 1427, "frequencies_at_zone_boundary_cm-1": {"q = (0, 0, 1/2)": [33, 33, 55, 55, 67, 67, 92, 92, 99, 99, 118, 118, 153, 153, 157, 157, 161, 161, 171, 171, 177, 177, 193, 193, 201, 201, 209, 209, 224, 224, 230, 230, 245, 245, 247, 247, 269, 269, 274, 274, 277, 277, 290, 290, 294, 294, 310, 310, 313, 313, 339, 339, 340, 340, 353, 353, 365, 365, 370, 370, 383, 383, 387, 387, 406, 406, 429, 429, 453, 453, 481, 481, 580, 580, 591, 591, 604, 604, 616, 616, 633, 633, 653, 653, 656, 656, 664, 664, 721, 721, 730, 730, 741, 741, 749, 749, 958, 958, 968, 968, 978, 978, 988, 988, 1217, 1217, 1231, 1231, 1246, 1246, 1258, 1258, 1264, 1264, 1270, 1270, 1314, 1314, 1353, 1353], "q = (1/2, 1/2, 0)": [45, 61, 76, 77, 88, 91, 112, 123, 126, 128, 138, 139, 146, 160, 161, 174, 177, 182, 182, 191, 191, 200, 203, 208, 212, 216, 221, 223, 225, 228, 234, 242, 246, 247, 254, 261, 262, 265, 270, 282, 282, 285, 300, 302, 306, 309, 315, 318, 324, 325, 333, 339, 340, 345, 348, 355, 361, 363, 370, 370, 377, 378, 386, 388, 399, 405, 423, 427, 429, 454, 460, 467, 578, 587, 590, 593, 594, 603, 604, 607, 633, 638, 645, 649, 652, 655, 660, 661, 709, 712, 721, 735, 737, 744, 746, 756, 961, 961, 967, 968, 980, 981, 985, 986, 1218, 1223, 1231, 1234, 1235, 1236, 1245, 1252, 1259, 1263, 1285, 1307, 1308, 1317, 1365, 1410], "q = (1/2, 1/2, 1/2)": [46, 59, 64, 73, 79, 103, 106, 118, 131, 135, 137, 142, 150, 150, 157, 173, 174, 180, 180, 182, 190, 197, 202, 210, 213, 216, 220, 225, 227, 232, 239, 240, 245, 251, 256, 257, 260, 264, 274, 283, 287, 287, 292, 302, 309, 316, 320, 321, 322, 329, 336, 336, 345, 346, 353, 357, 358, 364, 372, 373, 376, 377, 383, 387, 398, 411, 412, 422, 437, 440, 451, 467, 578, 588, 589, 592, 597, 597, 607, 608, 636, 637, 646, 648, 652, 657, 659, 663, 705, 713, 732, 735, 735, 743, 747, 752, 959, 964, 967, 968, 979, 982, 985, 986, 1216, 1225, 1232, 1236, 1237, 1240, 1244, 1245, 1255, 1279, 1286, 1295, 1311, 1330, 1335, 1415], "q = (1, 0, 0) ≡ (0, 1, 0)": [70, 75, 76, 88, 95, 98, 118, 122, 131, 148, 151, 151, 153, 156, 168, 172, 175, 183, 186, 196, 197, 198, 207, 218, 223, 227, 231, 235, 237, 239, 241, 245, 253, 262, 263, 265, 265, 280, 291, 291, 295, 299, 302, 308, 311, 313, 321, 324, 334, 336, 340, 344, 345, 347, 353, 357, 359, 366, 372, 373, 381, 386, 392, 398, 398, 399, 403, 428, 442, 443, 450, 468, 575, 580, 582, 584, 594, 594, 596, 606, 633, 636, 640, 642, 648, 650, 652, 656, 704, 706, 723, 728, 732, 747, 750, 751, 962, 966, 968, 971, 979, 981, 986, 986, 1210, 1213, 1218, 1230, 1230, 1231, 1240, 1261, 1269, 1273, 1292, 1295, 1340, 1368, 1371, 1415], "q = (1, 0, 1/2) ≡ (0, 1, 1/2)": [79, 79, 82, 82, 96, 96, 116, 116, 141, 141, 151, 151, 159, 159, 166, 166, 183, 183, 185, 185, 204, 204, 218, 218, 224, 224, 233, 233, 235, 235, 250, 250, 255, 255, 264, 264, 277, 277, 288, 288, 292, 292, 302, 302, 317, 317, 324, 324, 328, 328, 340, 340, 343, 343, 354, 354, 361, 361, 368, 368, 379, 379, 389, 389, 403, 403, 428, 428, 446, 446, 463, 463, 576, 576, 584, 584, 594, 594, 601, 601, 634, 634, 642, 642, 650, 650, 653, 653, 705, 705, 725, 725, 737, 737, 752, 752, 964, 964, 970, 970, 980, 980, 986, 986, 1211, 1211, 1224, 1224, 1230, 1230, 1246, 1246, 1266, 1266, 1323, 1323, 1324, 1324, 1402, 1402]}, "dispersion_cm-1": {"(ζ, 0, 0)": {"ζ = 0": [0, 0, 0, 46, 57, 66, 88, 89, 97, 115, 116, 132, 133, 142, 150, 155, 168, "…", 1282, 1308, 1320, 1355, 1384], "ζ = 1/2*": [62, 72, 73, 87, 92, 92, 104, 108, 117, 126, 128, 147, 159, 160, 169, "…", 1303, 1315, 1331, 1379, 1383], "ζ = 1": [70, 75, 76, 88, 95, 98, 119, 122, 131, 148, 151, 151, 153, 156, 168, "…", 1295, 1340, 1368, 1371, 1415]}, "(0, ζ, 0)": {"ζ = 0": [0, 0, 0, 45, 46, 66, 89, 95, 97, 115, 116, 132, 133, 142, 150, 155, 168, "…", 1296, 1308, 1320, 1326, 1427], "ζ = 1/2*": [47, 60, 74, 79, 90, 93, 100, 112, 126, 130, 145, 148, 155, 163, 166, "…", 1296, 1319, 1347, 1359, 1421], "ζ = 1": [70, 75, 76, 88, 95, 98, 119, 122, 131, 148, 151, 151, 153, 156, 168, "…", 1295, 1340, 1368, 1371, 1415]}, "(0, 0, ζ)": {"ζ = 0": [0, 0, 0, 46, 47, 66, 88, 89, 101, 115, 116, 133, 140, 142, 150, 155, 168, "…", 1272, 1308, 1320, 1350, 1355], "ζ = 1/4*": [20, 26, 46, 50, 56, 68, 82, 94, 97, 104, 114, 140, 144, 145, 148, "…", 1271, 1310, 1318, 1351, 1354], "ζ = 1/2": [33, 33, 55, 55, 67, 67, 92, 92, 99, 99, 118, 118, 153, 153, 157, 157, 161, 161, 171, 171, 177, 177, 193, 193, 201, 201, 209, 209, 224, 224, "…", 1258, 1258, 1264, 1264, 1270, 1270, 1314, 1314, 1353, 1353]}}, "density_of_states": {"bin_width_cm-1": 100, "percent_of_modes": [5, 13, 18, 17, 6, 5, 9, 7, 0, 7, 0, 0, 10, 3, 1]}, "mean_frequency_cm-1": 524, "mean_frequency_by_element_cm-1": {"Pr": 125, "Sc": 286, "B": 896, "O": 492}, "debye_temperature_of_the_mean_frequency_K": 1004, "widest_gap_cm-1": 218, "branch_groups": [{"branches": 72, "range_cm-1": [0, 514], "kinetic_energy_percent": {"O": 61, "Sc": 24}}, {"branches": 8, "range_cm-1": [571, 619], "kinetic_energy_percent": {"O": 87, "B": 10}}, {"branches": 8, "range_cm-1": [632, 668], "kinetic_energy_percent": {"O": 85, "B": 12}}, {"branches": 8, "range_cm-1": [699, 791], "kinetic_energy_percent": {"B": 69, "O": 30}}, {"branches": 8, "range_cm-1": [957, 989], "kinetic_energy_percent": {"O": 99}}, {"branches": 16, "range_cm-1": [1207, 1427], "kinetic_energy_percent": {"B": 73, "O": 27}}], "zero_point_energy_meV_per_atom": 97.4, "vibrational_free_energy_meV_per_atom": {"50 K": 97, "100 K": 96, "200 K": 89, "298 K": 77, "600 K": 7, "1000 K": -136}, "vibrational_entropy_J_per_K_mol_atoms": {"50 K": 0.9, "100 K": 3.5, "200 K": 9.7, "298 K": 15.3, "600 K": 28.4, "1000 K": 39.8}, "isochoric_heat_capacity_J_per_K_mol_atoms": {"50 K": 1.9, "100 K": 6.0, "200 K": 12.2, "298 K": 15.8, "600 K": 21.2, "1000 K": 23.3}, "isochoric_specific_heat_at_298_K_J_per_g_K": 0.62, "mean_on_site_force_constant_N_per_m": {"Pr": 191, "Sc": 262, "B": 614, "O": 325}, "rms_displacement_along_one_axis_at_298_K_Å": {"Pr": 0.083, "Sc": 0.07, "B": 0.075, "O": 0.094}, "rms_displacement_along_one_axis_at_0_K_Å": {"Pr": 0.036, "Sc": 0.041, "B": 0.052, "O": 0.058}, "rms_displacement_by_axis_at_298_K_Å": {"Pr": {"a": 0.085, "b": 0.082, "c": 0.083}, "Sc": {"a": 0.072, "b": 0.067, "c": 0.072}, "B": {"a": 0.077, "b": 0.07, "c": 0.08}, "O": {"a": 0.097, "b": 0.089, "c": 0.1}}}, "ground_state": {"method": "r²SCAN", "program": "our DFT code", "energy_above_hull_meV_per_atom": 0, "magnetic_order_without_4f_moments": "none"}, "notes_on_the_results": {"notes": ["The zone's boundary is listed only where a wave doubles the cell. The softest mode there has 49% of its kinetic energy on Pr, 29% on O and 17% on Sc. Pr moves furthest."]}, "run_times": {"this_property": ["Our DFT code, r²SCAN single point, 274 runs: from 8 s (40 atoms, 32 k-points) to 85 s (80 atoms, 16 k-points) on 16 vCPUs, summing to 2.8 h.", "Our DFT code, r²SCAN DFPT permittivity and Born charges with their ground state (40 atoms, 24 k-points): 3.9 min on 16 vCPUs (Intel Xeon).", "phonopy, phonon spectrum and thermal properties from given force constants (40 atoms): 12 s on 4 vCPUs (AMD EPYC).", "phonopy, phonon density of states from given force constants (40 atoms): 5 s on 4 vCPUs (AMD EPYC).", "phonopy, phonon dispersion from given force constants (40 atoms): 2 s on 4 vCPUs (AMD EPYC).", "Together these used 45 vCPU-hours."]}}